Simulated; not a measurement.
{"formula": "BaAs2O6", "space_group": "P-31m", "property": "electric field gradients and quadrupole couplings", "method": {"name": "r²SCAN", "program": "dft", "known_error": "In our tests on 74 crystals, 83 quadrupole couplings of various elements lay typically 10% from the measured ones, and within 25% four times in five, though small ones can be far off."}, "notes": ["The gradients are for atoms at rest. Vzz is the tensor's principal value of largest size. A coupling is the size of eQVzz/h, for the isotope's tabulated quadrupole moment Q (Stone, IAEA, INDC(NDS)-0833, 2021).", "The remaining notes are on the crystal's structure and ground state.", "The gap in r²SCAN is typically 20 to 30% too narrow, by our tests."], "caution": "Some of these results are doubtful; see the notes after them.", "values": {"sites": {"Ba": {"Vzz_1e21_V_per_m2": -20.3, "asymmetry": 0.0, "isotope": "137Ba", "quadrupole_coupling_size_MHz": 116, "highest_NQR_line_MHz": 58.1}, "As": {"Vzz_1e21_V_per_m2": 0.78, "asymmetry": 0.0, "Vzz_axis": "along c", "isotope": "75As", "quadrupole_coupling_size_MHz": 5.85, "highest_NQR_line_MHz": 2.92}, "O": {"Vzz_1e21_V_per_m2": -10.8, "asymmetry": 1.0, "isotope": "17O", "quadrupole_coupling_size_MHz": 6.66, "highest_NQR_line_MHz": 1.76}}}, "structure": {"cell": {"a": 4.898, "c": 5.867}, "sites": [["Ba", "1a", 0, 0, 0], ["As", "2d", "1/3", "2/3", 0.5], ["O", "6k", 0.3873, 0, 0.3221]], "relaxed_in": "r²SCAN", "starting_structure": "a calculated one from the Open Quantum Materials Database"}, "ground_state": {"method": "r²SCAN", "program": "dft", "energy_above_hull_meV_per_atom": 0, "magnetic_order": "none"}, "notes_on_the_results": {"notes": ["By Löwdin's projections, As's p orbital along the axis of Vzz holds 0.66 electrons, and the two across it 0.66 each on average. These counts move charge from anions to cations, so they compare only between sites with like neighbours, and to about 0.03 electron. In our tests an imbalance of under 0.2 electron followed the gradient poorly.", "Where the asymmetry is near 1, Vzz's sign and axis say little."]}, "run_times": {"this_property": ["r²SCAN single point with electric field gradients (9 atoms, 448 k-points): 10 s on 4 vCPUs (AMD EPYC).", "r²SCAN single point (9 atoms, 448 k-points): 11 s on 4 vCPUs (AMD EPYC).", "Together these used 84 vCPU-seconds."]}}